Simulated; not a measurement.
{"formula": "Ni2ZnGe", "space_group": "Fm-3m", "property": "surface energy and work function", "of": {"face": "(1 1 1)", "terminations": ["Zn, with Ni at 0.83 Å beneath it as cut", "Ni, with Ge at 0.83 Å beneath it as cut"]}, "method": {"name": "r²SCAN on a slab", "program": "dft", "known_error": "In our r²SCAN tests, work functions were 0.2 eV too low on average and up to 0.7 (37 faces of 16 crystals), and five elements' mean surface energies within 21% of measurement; compounds' are untested."}, "notes": ["The slab has no spin, so any moment that Ni would take up at the face is left out.", "The surface stress is rough: in our test on one face of a metal, it went from 0.8 to 1.9 N/m with the mesh and the thickness.", "The cut breaks 28.1 Ni–Zn (2.48 Å), 21.1 Ni–Ni (2.87 Å), 21.1 Zn–Ge (2.87 Å) and 14.0 Ni–Ge (2.48 Å) bonds per nm², for the two new faces together.", "The slab's two sides differ, so its energy and stress are their means, and any pair of numbers is in the order of the terminations.", "The slab is bare and stoichiometric. A learned potential (PET-OMat) chose its cut and starting positions, from which r²SCAN relaxed it, with its middle held. A reconstruction may have been missed, and no other thickness was tried."], "values": {"mean_surface_energy_J_per_m2": 1.45, "work_function_eV": [4.2, 4.42], "mean_tensile_surface_stress_averaged_over_directions_N_per_m": 2.8, "outer_atoms_move_out_from_slab_middle_A": [{"Zn": -0.04}, {"Ni": -0.27}]}, "structure": {"cell": {"a": 5.736}, "sites": [["Ni", "8c", 0.25, 0.25, 0.25], ["Zn", "4a", 0, 0, 0], ["Ge", "4b", 0.5, 0.5, 0.5]], "relaxed_in": "r²SCAN", "starting_structure": "a calculated one from the Materials Project", "slab": {"atoms": 20, "thickness_A": 16.6, "surface_cell": {"a": 4.06, "b": 4.06, "gamma": 120.0}}}, "ground_state": {"method": "r²SCAN", "program": "dft", "energy_above_hull_meV_per_atom": 49, "magnetic_order": "none"}, "notes_on_the_results": {"notes": ["Another cut of this face gives 1.4 J/m², as the mean of its two sides.", "Another cut of this face gives 1.51 J/m²."]}, "run_times": {"this_property": ["The learned potential PET-OMat, first guess at the structure, which DFT may not use (4 atoms): 9 s on 4 vCPUs (AMD EPYC).", "The learned potential PET-OMat, screening and relaxations of candidate slabs, 3 runs (at most 112 atoms): from 29 s (1 face) to 78 s (7 faces) on 16 vCPUs, summing to 2.4 min.", "r²SCAN relaxation in a fixed cell (28 atoms, 63 k-points, cell with vacuum, 4 steps): 88 s on 4 vCPUs (Intel Xeon Platinum 8488C).", "r²SCAN single point (28 atoms, 140 k-points, cell with vacuum): 72 s on 16 vCPUs (AMD EPYC).", "r²SCAN single point (4 atoms, 4,480 k-points): 41 s on 4 vCPUs (Intel Xeon 6975P-C).", "r²SCAN relaxation in a fixed cell, 6 runs (cell with vacuum): from 18 s (20 atoms, 81 k-points, 5 steps) to 88 s (40 atoms, 54 k-points, 4 steps) on 16 vCPUs (AMD EPYC), summing to 4.6 min.", "r²SCAN single point, 7 runs: from 21 s (20 atoms, 196 k-points, cell with vacuum) to 1.9 min (40 atoms, 112 k-points, cell with vacuum) on 16 vCPUs (AMD EPYC), summing to 6.3 min.", "r²SCAN single point, 3 runs: from 38 s (4 atoms, 3,920 k-points) to 63 s (8 atoms, 2,300 k-points) on 4 vCPUs (AMD EPYC), summing to 2.3 min.", "Together these used 4.2 vCPU-hours.", "These runs were for 7 cuts of its faces together."]}}